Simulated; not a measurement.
{"subject": "Segregation of S in place of Al to the coincidence interface of Al-terminated θ-CuAl2(001) with TiN(001)", "series": ["Guests in place of Al at the coincidence interface of Al-terminated θ-CuAl2(001) with TiN(001), in which the guest changes", "S in place of Al at the interfaces of CuAl2 (θ phase), in which the other material or the faces that meet changes"], "method": "Plane-wave PAW r²SCAN, at a cutoff of 510 eV, with no spin–orbit coupling, zero-point energy or entropy. The periodic cell has 136 sites and one guest for every 0.72 nm² of the interface, 8.5 Å from its images. Its size is fixed, and its second interface, whose atoms are held, is 15.1 Å away across the CuAl2. The learned potential PET-MAD proposed forms at the interface from 14 starts. r²SCAN relaxed 2 of those forms, mostly the likeliest to be lowest. The perfect crystal, in a cell of 96 sites, was searched likewise. Throughout, the perfect crystal included, the guest replaces one Al atom. It may prefer another sort of site, which isn't compared here. A guest beside a vacancy wasn't tried, and a large one may lie lower there. Nor was it tried on the sites of the TiN or inside that, where it may lie lower. Relaxations ran to 0.015 eV/Å, looser than the program's default, on 5 k-points with a Gaussian smearing of 0.25 eV. Each energy is a single point on 35 k-points, at a smearing of 0.15 eV, with a search for lower electronic states, extrapolated to no smearing. In those the program solves a few k-points and interpolates to the rest, which isn't its default, and the search's trials take a coarser mesh. The other cells' meshes are about as dense. The other methods are such single points on r²SCAN's lowest structures, scaled to their own volume of CuAl2: PBEsol (480 eV, lengths × 1.0011) and RPBE (480 eV, lengths × 1.0199). Neighbours are an element's atoms up to 1.25 times as far as its nearest. A segregation energy is a form's energy less that of the guest's lowest form in the perfect crystal, so a negative one means that the interface binds it. Whether the guest would dissolve or precipitate isn't tested.", "known_errors": "In our tests on 6 cases at interfaces, twice the area moved the lowest segregation energy by 0.04 eV on average (8% of the mean size, and at most 0.11 eV), and the change in the work of separation by 0.07 eV on average (8% of the mean size, and at most 0.18 eV). Harder searches on other potentials found a form over 0.05 eV lower, in the bulk or at the interface, in none of 20 random cases, and on the faces in 4 of 20. None of those tests had a compound wire or SiO2. ", "lab_check": "Too few measurements could be compared to pass or fail our segregation energies at interfaces. Against the only one, a loosely measured enthalpy at Al's interface with Al₂O₃, r²SCAN bound the guest too weakly, by 57% of the measured size.", "clean_interface": {"method": "r²SCAN", "surface_cells_of_wire_and_partner": [1, 4], "angle_between_their_shortest_lattice_vectors_deg": 0.0, "wire_strain_percent": 0, "partner_principal_strains_percent": [0.3, 0.3], "wire_thickness_A": 15.1, "partner_thickness_A": 8.5, "wire_atoms_in_a_full_layer": 12, "wire_atoms_added_at_the_interface": 0, "wires_outer_layers": [{"atoms": 8, "spacing_from_the_partners_first_layer_A": 2.02}, {"atoms": 4, "spacing_from_the_partners_first_layer_A": 3.23}], "pairs_across_the_interface": {"Al-N": {"shortest_A": 1.96, "within_2.3_A": {"pairs_per_nm2": 11.1, "mean_A": 1.96}}, "Al-Ti": {"shortest_A": 2.92, "within_3.37_A": {"pairs_per_nm2": 44.4, "mean_A": 2.97}}, "Cu-N": {"shortest_A": 3.82}, "Cu-Ti": {"shortest_A": 3.28, "within_3.5_A": {"pairs_per_nm2": 5.6, "mean_A": 3.28}}}, "work_of_separation_J_m2": 1.68, "work_of_adhesion_against_a_perfect_face_J_m2": 1.68, "work_of_parting_one_layer_within_the_wire_J_m2": 2.53, "found_by": "learned potentials' searches over translations and the number of the wire's formula units, with the lowest forms relaxed in r²SCAN. The orientation and termination were chosen, and the interface was kept sharp."}, "in_the_perfect_crystal": [{"form": "in place of Al", "r²SCAN": {"site_without_the_guest": {"neighbours": "4 Cu at a mean 2.56 Å and 11 Al at a mean 3.04 Å", "Voronoi_volume_A3": 15.6}, "guest_off_that_site_A": 1.13, "guest_to_neighbours_A": {"Al": [2.36, 2.37, 2.41, 2.77], "Cu": [2.52, 2.52]}, "guest_Voronoi_volume_A3": 16.2, "largest_move_of_the_host_A": 0.28, "guest_Bader_charge_e": -1.6}}], "at_the_interface": [{"form": "in place of Al, 1.6 Å from the plane", "such_places_per_nm2": 11.11, "r²SCAN": {"site_without_the_guest": {"neighbours": "1 N at a mean 1.96 Å and 2 Cu at a mean 2.44 Å", "Voronoi_volume_A3": 15.6}, "guest_off_that_site_A": 1.45, "guest_to_neighbours_A": {"Al": [2.3, 2.59, 2.62], "Cu": [2.6, 2.63], "Ti": [2.76], "N": [2.94, 3.36, 3.37]}, "guest_Voronoi_volume_A3": 17.4, "largest_move_of_the_host_A": 0.43, "guest_Bader_charge_e": -1.47, "segregation_energy_eV": -0.38}}], "lowest_form": {"segregation_energy_eV": {"r²SCAN": -0.38, "PBEsol": -0.15, "RPBE": -0.34}, "agreement": "The methods agree on the sign. In r²SCAN, PBEsol and RPBE the interface binds the guest. They span 0.23 eV, or 61% of the largest."}, "cohesion": {"method": "The cell is parted between its two materials by 13 Å of vacuum, with a dipole correction, and relaxed. The change in the work of separation is the guest's energy on the faces less that in its lowest form at the interface (Rice and Wang's measure), so a positive one strengthens it and a negative one embrittles it. This is ideal brittle parting, with no plasticity, and it matters only as far as the guest gathers there. r²SCAN relaxed 4 of the potential's forms on the faces. The two materials stay joined at the cell's second interface.", "lab_check": "This sort missed its lab check, of the sign of a guest's effect on adhesion. With the guest in the lowest form that counted on either face, r²SCAN (in some cases r²SCAN+rVV10) had the right sign in 12 of 13 cases where it lowers a measured adhesion, and in 6 of 11 where it raises one (3 of 11 before we found values on oxides' faces unsound, and stopped counting them). With the guest kept on the wire's face those were 9 of 13 and 9 of 11. Most of the measurements are loose, and a bare face can be far more reactive than a real one.", "with_the_guest_on_the_face_of_the_wire": {"form": "1.7 Å beyond the outermost plane of the face of CuAl2, with one Al site left empty 3.7 Å away", "r²SCAN": {"site_without_the_guest": {"neighbours": "2 Cu at a mean 2.46 Å and 8 Al at a mean 3.01 Å"}, "guest_off_that_site_A": 3.71, "guest_to_neighbours_A": {"Al": [2.3, 2.3, 2.41]}, "largest_move_of_the_host_A": 0.68, "guest_Bader_charge_e": -1.64, "change_in_work_function_eV": 0.21, "segregation_energy_eV": -2.03}, "change_in_work_of_separation_eV_per_guest": {"r²SCAN": -1.65, "PBEsol": -1.63, "RPBE": -1.63}, "at_this_coverage": {"r²SCAN": {"J_m2": -0.37, "percent_of_the_clean_work": -21.8}}, "agreement": "The methods agree on the sign. In r²SCAN, PBEsol and RPBE it lowers the work of separation of the interface. They span 0.02 eV, or 1% of the largest."}, "with_the_guest_on_the_face_of_the_other_material": {"form": "2.5 Å beyond the outermost plane of the face of TiN, with one Al site left empty on the other face", "r²SCAN": {"site_without_the_guest": {"neighbours": "2 Cu at a mean 2.46 Å and 8 Al at a mean 3.01 Å"}, "guest_to_neighbours_A": {"Ti": [2.12]}, "largest_move_of_the_host_A": 0.58, "guest_Bader_charge_e": -0.88, "change_in_work_function_eV": 1.85, "segregation_energy_eV": -0.65}, "change_in_work_of_separation_eV_per_guest": {"r²SCAN": -0.27, "PBEsol": 0.13, "RPBE": -0.24}, "at_this_coverage": {"r²SCAN": {"J_m2": -0.06, "percent_of_the_clean_work": -3.6}}, "agreement": "The methods disagree on the sign. In r²SCAN and RPBE it lowers the work of this parting, which isn't the easiest. In PBEsol it raises the work of this parting, which isn't the easiest. They span 0.40 eV, or 148% of the largest."}}, "structure": {"about": "The lowest form at the interface, relaxed in r²SCAN, in Å, from the guest outwards. The interface is normal to z.", "cell": [[6.001, 6.001, 0.0], [-6.001, 6.001, 0.0], [0.0, 0.0, 23.593]], "atoms": "S 0.00 0.00 0.00; Al -0.31 0.29 -2.26; Al 2.30 1.07 0.55; Cu 0.64 2.43 -0.66; Al -1.09 -2.32 0.55; Cu -2.45 -0.66 -0.67; Ti 0.53 -0.55 2.66; N -0.91 0.90 2.64; Al 1.72 -1.74 -1.95; N 2.08 0.88 2.49; N -0.90 -2.09 2.48; Al 2.45 -2.47 0.52; Ti 0.55 2.33 2.68; Ti -2.35 -0.57 2.68; Al 2.69 1.44 -2.10; Al -1.45 -2.70 -2.10; Cu 3.62 -0.61 -0.61; Cu 0.59 -3.64 -0.61; N 2.08 -2.10 2.47; Cu 0.60 2.36 -3.16; Cu -2.37 -0.62 -3.16; Al -0.79 3.96 0.60; Al -3.98 0.77 0.60; Al -1.43 3.30 -2.01; Al -3.31 1.41 -2.01; Ti -2.34 2.32 2.66; Al 2.09 3.89 0.62; Ti 3.55 -0.64 2.63; Ti 0.62 -3.57 2.63; Al 1.57 0.31 -4.39; Al -0.32 -1.59 -4.39; N -0.90 3.88 2.56; N -3.90 0.88 2.56; N 0.60 -0.62 4.68; Cu 3.62 -0.64 -3.12; Cu 0.63 -3.64 -3.12; Al -1.47 1.45 -4.46; Ti -0.91 0.89 4.75; Ti 3.58 2.41 2.68; N 2.09 3.89 2.58; Al 1.55 4.43 -2.10; Ti 2.13 0.89 4.66; Ti -0.90 -2.14 4.66; Al 5.13 0.86 0.63; N 0.60 2.39 4.71; N -2.40 -0.61 4.71; Ti 2.10 -2.12 4.65; Al 2.66 -2.67 -4.37; N 5.10 0.88 2.58; N -2.41 2.39 4.70; N 3.60 -0.61 4.69; N 0.60 -3.61 4.69; Al 5.67 0.31 -2.01; Ti 0.61 5.37 2.67; Cu 0.62 2.37 -5.58; Cu -2.38 -0.63 -5.58; Al 2.65 3.33 -4.39; Ti -0.91 3.91 4.68; Ti -3.92 0.89 4.68; Al -0.34 4.41 -4.37; Al -4.42 0.33 -4.37; N 3.60 2.38 4.72; Ti 2.09 3.89 4.70; Al 4.58 1.40 -4.35; Cu 3.61 -0.63 -5.55; Cu 0.61 -3.63 -5.55; Al -0.34 0.33 -6.81; Ti 0.60 -0.61 6.80; Ti 5.10 0.88 4.67; N -0.90 0.89 6.87; Al 1.57 -1.59 -6.78; N 0.60 5.39 4.72; N 2.10 0.89 6.84; N -0.90 -2.12 6.84; Ti 0.60 2.38 6.81; Ti -2.39 -0.62 6.81; Al 2.64 1.41 -6.79; Al -1.43 -2.66 -6.79; N 2.10 -2.11 6.83; Ti -2.40 2.39 6.81; Al -3.36 1.41 -6.79; Al -1.42 3.34 -6.79; Ti 3.59 -0.62 6.81; Ti 0.60 -3.60 6.81; N -0.90 3.89 6.85; N -3.90 0.89 6.85; Ti 3.60 2.39 6.81; N 2.10 3.89 6.85; Al 1.57 4.41 -6.79; Cu 0.61 2.38 -7.98; Cu -2.39 -0.63 -7.98; N 5.10 0.89 6.84; Ti 0.60 5.38 6.81; Cu 3.61 -0.62 -7.96; Cu 0.61 -3.63 -7.96; Al 5.65 0.34 -6.77; N 0.61 -0.62 8.88; Ti -0.89 0.88 8.92; Ti 2.11 0.89 8.92; Ti -0.90 -2.12 8.92; N 0.61 2.39 8.90; N -2.40 -0.61 8.90; Al 1.56 0.33 -9.19; Al -0.34 -1.58 -9.19; Al -1.43 1.42 -9.18; Ti 2.10 -2.11 8.92; N -2.40 2.39 8.88; N 3.61 -0.62 8.90; N 0.61 -3.62 8.90; Ti -0.90 3.88 8.92; Ti -3.89 0.89 8.92; N 3.61 2.39 8.88; Al 2.65 -2.66 -9.18; Ti 2.10 3.90 8.92; Al 2.66 3.34 -9.18; Al -0.35 4.42 -9.18; Al -4.44 0.33 -9.18; Ti 5.11 0.88 8.92; Al 4.57 1.42 -9.17; N 0.61 5.39 8.88; Cu 0.61 2.39 -10.37; Cu -2.40 -0.62 -10.37; Cu 3.61 -0.62 -10.36; Cu 0.61 -3.62 -10.36; Cu 0.61 2.39 10.82; Cu -2.40 -0.61 10.82; Cu 3.61 -0.62 10.82; Cu 0.61 -3.62 10.82; Al -0.39 0.38 -11.57; Al 1.60 -1.61 -11.57; Al 2.61 1.39 -11.57; Al -1.40 -2.62 -11.57; Al -1.40 3.38 -11.57; Al -3.39 1.39 -11.57; Al 1.60 4.39 -11.57; Al 5.61 0.38 -11.57"}, "run_times": ["relaxations with the learned potential PET-MAD, which propose the guest's sites, 3 runs (96 to 136 atoms): 59 to 289 s each on 16 vCPUs (AMD EPYC, Intel Xeon).", "r²SCAN relaxation, 18 runs (96 to 136 atoms): 94 to 1,992 s each on 8 vCPUs (AMD EPYC, Intel Xeon).", "r²SCAN single point, with a search for lower electronic states, in the DFT code, 2 runs (96 atoms): 359 to 433 s each on 8 vCPUs (AMD EPYC, Intel Xeon).", "PBEsol stresses of the perfect crystal, for its lattice, in the DFT code (6 atoms): 51 s on 16 vCPUs (AMD EPYC).", "PBEsol single point, with a search for lower electronic states, in the DFT code, 2 runs (96 atoms): 186 to 355 s each on 8 vCPUs (Intel Xeon).", "RPBE stresses of the perfect crystal, for its lattice, in the DFT code (6 atoms): 49 s on 16 vCPUs (AMD EPYC).", "RPBE single point, with a search for lower electronic states, in the DFT code, 2 runs (96 atoms): 218 to 235 s each on 8 vCPUs (AMD EPYC, Intel Xeon).", "r²SCAN single point, with a search for lower electronic states, in the DFT code, 5 runs (136 atoms): 794 to 2,199 s each on 16 vCPUs (AMD EPYC, AMD EPYC 9755, Intel Xeon, Intel Xeon 6975P-C).", "PBEsol single point, with a search for lower electronic states, in the DFT code, 3 runs (136 atoms): 371 to 1,051 s each on 16 vCPUs (AMD EPYC, Intel Xeon).", "RPBE single point, with a search for lower electronic states, in the DFT code, 3 runs (136 atoms): 183 to 989 s each on 16 vCPUs (AMD EPYC, AMD EPYC 9R45, Intel Xeon).", "r²SCAN single point, with a search for lower electronic states, in the DFT code (136 atoms): 48 s on one H200.", "PBEsol single point, with a search for lower electronic states, in the DFT code (136 atoms): 27 s on one H200.", "RPBE single point, with a search for lower electronic states, in the DFT code (136 atoms): 24 s on one H200.", "PBEsol single point, with a search for lower electronic states, in the DFT code (136 atoms): 34 s on one H100.", "RPBE single point, with a search for lower electronic states, in the DFT code (136 atoms): 27 s on one H100."]}